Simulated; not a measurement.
{"formula": "RbGdHgSe3", "space_group": "Cmcm", "property": "relaxed structure and formation energy", "method": {"name": "r²SCAN+rVV10", "program": "dft"}, "notes": ["A learned potential took the relaxation's first steps, and DFT finished it. No distortion of lower symmetry was looked for, except any that an order of spins or orbitals brings, so the crystal may be unstable against one.", "The values with spin–orbit coupling rest on a further run, with no atom moved and the spins started along c. All the others leave it out.", "The hull is built from a list of measured and predicted phases of these elements, in the same method. Most of those were relaxed by a learned potential and then loosely by DFT, which in a few left the potential's cell as it was.", "A label such as Se1 counts that element's sites, in the structure's order.", "Our list of phases has no other structure of this formula, so none was compared.", "Its gap is called direct or indirect in the zone of the magnetic cell, which is twice as large as the crystal's primitive cell and folds its bands.", "The gap in r²SCAN+rVV10 is typically 20 to 30% too narrow, by our tests.", "r²SCAN+rVV10 can choose the wrong magnetic order, or give one to a crystal that really has none."], "values": {"formation_energy_eV_per_atom": -1.419, "energy_above_hull_meV_per_atom": 4, "cohesive_energy_eV_per_atom": 3.75, "band_gap_eV": 1.74, "gap_is_direct": true, "least_direct_gap_eV": 1.74, "density_g_per_cm3": 6.37, "volume_Å3_per_atom": 29.57, "magnetic_order": "antiferromagnetic", "kind_of_order_is_decided_in_this_method": true, "net_moment_μB_per_formula_unit": 0.0, "formation_energy_with_spin_orbit_eV_per_atom": -1.427, "band_gap_with_spin_orbit_eV": 1.64, "dimensions_of_bonding": 3, "is_polar": false, "nearest_neighbours_Å": {"Hg–Se": 2.59, "Gd–Se": 2.93, "Rb–Se": 3.43}, "neighbours": {"Rb": "8 Se (2 at 3.43, 4 at 3.64 and 2 at 3.71 Å)", "Gd": "6 Se (4 at 2.93 and 2 at 2.95 Å) [GdSe₆ octahedron, angles 86 to 94°]", "Hg": "4 Se (2 at 2.59 and 2 at 2.73 Å) [HgSe₄ tetrahedron, angles 102 to 122°]", "Se1": "2 Hg at 2.73 Å, 2 Gd at 2.95 Å and 2 Rb at 3.43 Å", "Se2": "1 Hg at 2.59 Å, 2 Gd at 2.93 Å and 3 Rb (2 at 3.64 and 1 at 3.71 Å)"}, "shortest_distances_of_other_pairs_Å": {"Gd–Hg": 3.56, "Rb–Hg": 3.79}, "lowest_mixture_of_other_formulas": [{"formula": "RbGdSe2", "space_group": "R-3m", "share_of_atoms": 0.667, "formation_energy_eV_per_atom": -2.008, "structure_is_from": "the Materials Project"}, {"formula": "HgSe", "space_group": "P3_221", "share_of_atoms": 0.333, "formation_energy_eV_per_atom": -0.254, "structure_is_from": "the Materials Project"}], "energy_above_that_mixture_meV_per_atom": 4}, "structure": {"cell": {"a": 4.255, "b": 15.072, "c": 11.068}, "sites": [["Rb", "4c", 0, 0.254, 0.25], ["Gd", "4a", 0, 0, 0], ["Hg", "4c", 0, 0.5462, 0.25], ["Se", "4c", 0, 0.9326, 0.25], ["Se", "8f", 0, 0.3708, 0.5446]], "relaxed_in": "r²SCAN+rVV10", "before_relaxation": {"source": "a calculated one, made by putting other elements into a structure from the Materials Project or the Crystallography Open Database and relaxing it with the learned potential PET-OMat", "space_group": "Cmcm", "cell": {"a": 4.337, "b": 15.699, "c": 11.221}, "sites": [["Rb", "4c", 0, 0.2548, 0.25], ["Gd", "4a", 0, 0, 0], ["Hg", "4c", 0, 0.544, 0.25], ["Se", "4c", 0, 0.9345, 0.25], ["Se", "8f", 0, 0.3766, 0.5441]]}}, "notes_on_the_results": {"notes": ["Through its 6 Se, Gd shares edges with 2 Gd and 4 Hg, and corners with 2 Gd (Gd–Se–Gd 140°). Through its 4 Se, Hg shares edges with 4 Gd, and corners with 2 Hg (Hg–Se–Hg 102°). That count leaves out Rb.", "The formation energy is relative to bcc Rb, ferromagnetic hcp Gd, solid Hg and trigonal Se.", "The HgSe in the mixture lies 24 meV per atom below its usual form, which is in space group F-43m (COD 9000047)."], "on_the_method": {"known_error": "On compounds with a large volume per atom in our tests, it missed measured formation enthalpies by 0.06 eV per atom and volumes by 1.7% on average. Its competing phases and elements may have used any of our builds. Put on one zero, their energies agreed within 0.13 meV per atom in nine of ten, but about one magnetic run in fifty ended in another state."}}, "run_times": {"relaxation_and_ground_state": ["r²SCAN+rVV10 single point, 7 runs (spin-polarised): from 22 s (12 atoms, 48 k-points, light settings) to 48 s (24 atoms, 12 k-points, light settings) on 4 vCPUs (Intel Xeon), summing to 3.9 min.", "r²SCAN+rVV10 single point, 8 runs (spin-polarised): from 16 s (24 atoms, 12 k-points, light settings) to 55 s (24 atoms, 72 k-points) on 16 vCPUs (Intel Xeon), summing to 3.2 min.", "r²SCAN+rVV10 relaxation (12 atoms, 24 k-points, spin-polarised, 7 steps): 20 s on 16 vCPUs (Intel Xeon).", "r²SCAN+rVV10 single point with band energies, 3 runs (24 atoms, spin-polarised): from 28 s (8 k-points, bands at 13 k-points) to 1.8 min (72 k-points, bands at 68 k-points) on 16 vCPUs (Intel Xeon), summing to 3.0 min.", "r²SCAN+rVV10+SOC single point with band energies (24 atoms, 8 k-points, bands at 13 k-points): 2.0 min on 16 vCPUs (Intel Xeon).", "Together these used 2.5 vCPU-hours."]}}